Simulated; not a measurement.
{"formula": "Sc2Ru5GaSi2", "space_group": "P4/mbm", "property": "dilute substitutional solute", "of": {"solute": "Sn"}, "method": {"name": "r²SCAN supercell, relaxed in a fixed cell and corrected for its strain", "program": "dft", "known_error": "In pure non-magnetic metals, plain r²SCAN missed 22 measured heats of solution by 0.13 eV on average and up to 0.5, 32 changes of volume by 0.6 Å³ and up to 3.8, with transition metals' the worst, and 18 bindings with a vacancy by 0.07 eV and up to 0.2, and all three heats at saturation were 0.3 to 0.7 eV too high; no compound was checked."}, "notes": ["One atom of Sn took the place of one of Ga or Sc or Ru or Si in a supercell of 60 atoms that repeats every 9.5 Å, and the atoms were relaxed in the fixed cell. Each of five unlike sites was calculated.", "An element's sites are numbered in the order in which the structure lists them."], "values": {"replaces": "Ga", "heat_of_solution_from_its_element_eV": -0.81, "chemical_potential_of_the_replaced_atom_for_that_heat_from_its_element_eV": -1.02, "heat_of_solution_at_saturation_eV": 0.09, "change_of_volume_Å3_per_solute_atom": 6.7}, "structure": {"cell": {"a": 9.675, "c": 3.159}, "sites": [["Sc", "4g", 0.1715, 0.6715, 0], ["Ru", "2c", 0, 0.5, 0.5], ["Ru", "8j", 0.0692, 0.2038, 0.5], ["Ga", "2a", 0, 0, 0], ["Si", "4g", 0.3703, 0.8703, 0]], "relaxed_in": "r²SCAN", "starting_structure": "a calculated one from the Alexandria database"}, "ground_state": {"method": "r²SCAN", "program": "dft", "energy_above_hull_meV_per_atom": 0, "magnetic_order": "none"}, "notes_on_the_results": {"notes": ["Its heat of solution on Ga is −0.81 eV, counted from grey Sn (space group Fd-3m), so dissolving it gives off heat. That is for the growth of the host that favours the solute most, with a chemical potential, counted from the element at 0 K, of −1.02 eV for Ga, in equilibrium with elemental Ru, solid ScRu₂ from the Materials Project and solid Sc₂Ru₅Si₃ (structure by analogy). The heat would be 0.22 eV on Sc, 0.54 eV on Ru2, 1.16 eV on Si and 2.86 eV on Ru1, in the growth that favours each. So those differences needn't be site preferences. The Sn prefers the site of Ga to that of Sc by 1.36 eV where the host is grown poorest in Ga, the site of Ga to that of Sc by 0.64 eV where it is poorest in Sc, the site of Ga to that of Ru2 by 0.88 eV where it is poorest in Ru, and the site of Ga to that of Sc by 1.20 eV where it is poorest in Si. At saturation the heat on Ga is 0.09 eV, with chemical potentials, counted from the elements at 0 K, of −0.43 eV for Sn and −0.54 eV for Ga, in equilibrium with solid Sc₂Ru₅SnSi₂ from Alexandria. That heat depends on how stable solid Sc₂Ru₅SnSi₂ really is, for which only a predicted structure was used. The higher the heat at saturation, the less dissolves. r²SCAN puts grey tin about 0.1 eV too low beside the metal, which raises a heat that is counted from it.", "With the Sn on Ga, relaxing moves the nearest atoms: 8 Ru by 0.05 Å outwards. The Sn stays on the site, and as nearest neighbours has 8 Ru at 2.66 Å and 2 Ga at 3.17 Å. By the cell's stress and the host's bulk modulus, each atom of Sn would swell the crystal by 6.7 Å³, or 46% of a mean atom's volume. For the fixed cell's strain, 0.02 eV has been taken off its energy there. This state has no moments, and no run started with one on the solute.", "On Sc the Sn would change the volume by −0.1 Å³, and has 3 Si at 2.75 to 3.03 Å, 10 Ru at 2.81 to 3.05 Å and 2 Sc at 3.14 Å. On Ru2 it would change the volume by +9.6 Å³, and has 2 Si at 2.66 Å, 5 Ru at 2.70 to 3.04 Å and 2 Ga at 2.74 Å. On Si it would change the volume by +12.3 Å³, and has 6 Ru at 2.54 Å and 1 Sc at 2.74 Å. On Ru1 it would change the volume by +10.0 Å³, and has 4 Si at 2.55 Å, 4 Ru at 2.86 Å and 4 Sc at 2.92 Å.", "No site between the atoms was calculated. Each cell was relaxed again after the Sn had been pushed 0.3 Å off its place, so that no symmetry could hold it. That gained no more than 0.02 eV. A lower form may still have been missed. Zero-point motion and the entropy of vibrations are left out."]}, "run_times": {"this_property": ["Choice of a supercell: 2 s on 16 vCPUs (AMD EPYC).", "r²SCAN single point, 13 runs: from 14 s (20 atoms, 450 k-points) to 5.3 min (60 atoms, 150 k-points) on 16 vCPUs (Intel Xeon), summing to 23 min.", "r²SCAN relaxation in a fixed cell, 15 runs (60 atoms, 3×3×3 k-mesh): from 22 s to 2.8 min (both of those: 5 steps) on 16 vCPUs (Intel Xeon), summing to 22 min.", "Together these used 12 vCPU-hours.", "Its runs, timed or not, include those on the perfect crystal, but not any shared ones behind its elements' energies and its competing phases."]}}